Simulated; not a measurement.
{"material": "amorphous SiO₂/largely crystalline HfO₂ with an oxide layer of 50% Sr and 50% Ti", "family": "dipole layers between amorphous silica and largely crystalline hafnia", "design": {"dopant": "Sr", "codopant": "Ti", "share": 50}, "added_cations_1e14_per_cm2": {"Sr": 3.63, "Ti": 3.63}, "method": "Learned potentials made this structure. NEP89 quenched the two films, and PET-MAD relaxed them, and then, with every mass set to 25 u, melted the middle of the stack at 5000 K, held it at 3200 K for 4.5 ps, cooled it to 1400 K in 9 ps and then to 100 K, and relaxed it. r²SCAN at 500 eV (PAW, Γ point, dipole correction) then relaxed it for up to 12 steps, towards 0.12 eV/Å. Atoms tagged 0 stayed where the potentials put them, and those tagged 2 moved as one body. The undoped stacks' and crystalline oxides' values were calculated beforehand in the DFT code, with the same PAW files. A threshold shift is the vacuum step of a blank, which is the same stack with a layer of HfO₂, less this stack's.", "check_against_measurements": "This method missed its check: for six elements, differences between mean shifts were 0.32 V off, where 0.25 was allowed and predicting no change gives 0.44. That supports a large change's direction, and not its size. The other quantities are unchecked. Measured with Sr alone, in other stacks: the most negative of five caps of unknown dose (Kirsch et al., Applied Physics Letters, 2008), whose shifts were 0.25 to 0.6 V in size (Sivasubramani et al., VLSI Symposium 2007). Measured with Ti alone, in other stacks: about +0.25 V for 1 nm of its oxide (Maeng et al., Applied Physics Letters 96, 082905, 2010).", "limits": "There is no silicon channel, gate metal or fixed charge, and the layer was put at the interface by hand. The potentials have no explicit long-range electrostatics. PET-MAD's energies favour large dipoles more than r²SCAN's do, so it probably exaggerates differences between layers. The slab's free faces can set its gap. The melt's height is fixed by an assumed volume for each oxide, which the added thickness mostly repeats.", "note": "This is one small glass. Its step scatters from glass to glass by 0.6 to 1.2 V, depending on the layer, so only the mean of many is a prediction. A state's shares are as the DFT code divides it among the atoms, and another division would give other shares.", "zero_of_the_shifts": "The blank only adds HfO₂ to HfO₂, which should shift nothing, yet its vacuum step lies 0.26 ± 0.05 V from that of the stack with no layer, for an unknown cause. So the zero of these shifts is unsure by about that much, and those from the blank were mostly more negative than the measured ones.", "threshold_shift_of_all_cells_V": {"mean": -0.597, "standard_error": 0.075, "cells": 128, "mean_from_the_stack_with_no_layer": -0.332}, "r2SCAN": {"vacuum_step_hafnia_less_silica_eV": -0.465, "slab_gap_eV": 2.694, "highest_filled_state_shares": {"O": 0.95, "Si": 0.0, "Hf": 0.04, "Sr": 0.0, "Ti": 0.0}, "lowest_empty_state_shares": {"O": 0.17, "Si": 0.01, "Hf": 0.0, "Sr": 0.0, "Ti": 0.81}, "threshold_shift_V": -1.179, "largest_force_left_eV_per_angstrom": 0.074, "dopants": {"Sr": {"effective_coordination_number": 4.64, "oxygen_bond_angstrom": 2.466, "share_of_its_oxygens_on_Si": 0.45, "share_of_its_oxygens_on_Hf": 0.5}, "Ti": {"effective_coordination_number": 3.87, "oxygen_bond_angstrom": 1.849, "share_of_its_oxygens_on_Si": 0.5, "share_of_its_oxygens_on_Hf": 0.38}}, "Si_O_Si_bridges": 42, "oxygens_on_one_Si": 12, "O_O_bonds": 0}, "structure_from_the_learned_potentials": {"cell_angstrom": [10.5, 10.5, 29.0], "elements": "O O O O O O Si Si Si O O O Si O Si Si Si Si O O O O O Si O O O Si O O Si O O O Si O O O Si O O Si O O O O O Si Si O Si O O O O O Si O O Si O Si O Si Si Si O O Si O O O O Hf Hf O Hf Hf O O Hf O O O Hf O O O O O O O Hf O Hf O O O O O Hf Hf O O O Hf Hf Hf O Hf O Hf O O O Hf O Hf O O O O O Hf O O O O O Hf O O Hf O Hf O O O Hf O O Hf Hf O Sr O Sr Ti O O O O Ti O O Sr Sr O O O O Ti Ti O", "tags": "11001100000011010001100001110101101101101100000100001011100001010101011112222112122221212122212121222122211211112112121221211112221211111111221211111111111111111111", "positions_angstrom": [[0.235, 1.142, 10.84], [1.467, 3.371, 11.139], [2.245, 6.961, 5.98], [9.739, 0.756, 5.193], [9.81, 3.271, 9.636], [6.79, 0.089, 10.475], [4.377, 3.445, 6.761], [8.325, 4.834, 6.541], [2.793, 5.748, 6.908], [3.972, 4.904, 6.129], [1.731, 2.239, 8.831], [9.006, 8.667, 5.521], [5.367, 7.903, 16.076], [4.039, 9.279, 12.852], [6.05, 4.673, 8.769], [6.685, 0.698, 12.015], [5.438, 9.182, 6.597], [8.047, 7.608, 6.318], [8.058, 1.578, 6.964], [3.652, 3.471, 12.59], [3.719, 7.818, 10.589], [2.16, 9.079, 7.73], [0.265, 2.458, 6.77], [9.608, 6.411, 8.552], [4.755, 3.789, 8.321], [7.247, 4.146, 9.846], [10.036, 9.528, 12.346], [0.485, 10.082, 11.227], [3.973, 8.956, 5.922], [0.104, 3.646, 14.547], [6.451, 1.424, 6.842], [3.975, 4.32, 18.218], [3.016, 3.765, 15.687], [10.213, 9.863, 7.4], [8.803, 4.329, 10.38], [9.198, 4.278, 11.943], [1.187, 9.284, 5.323], [5.488, 6.012, 9.518], [4.42, 2.155, 13.226], [9.506, 5.06, 7.654], [9.246, 5.938, 10.059], [2.515, 4.374, 11.775], [5.422, 9.258, 8.24], [1.712, 4.614, 7.38], [3.032, 2.526, 6.647], [6.487, 8.022, 6.191], [5.645, 2.652, 6.129], [3.92, 6.453, 9.744], [9.346, 2.083, 6.104], [3.34, 6.514, 8.22], [2.411, 8.58, 6.194], [6.914, 4.845, 7.388], [7.109, 10.03, 13.014], [8.411, 7.38, 7.927], [4.252, 10.311, 10.213], [7.454, 2.124, 12.424], [0.666, 2.468, 10.078], [0.404, 7.352, 8.324], [8.251, 6.157, 5.604], [1.647, 2.975, 7.402], [6.047, 0.08, 6.038], [3.552, 9.307, 11.304], [5.942, 1.275, 8.374], [7.207, 3.027, 13.79], [10.173, 9.781, 5.779], [5.593, 10.485, 9.328], [8.738, 3.546, 5.62], [5.124, 1.24, 12.13], [0.667, 8.96, 8.344], [5.591, 2.815, 14.149], [2.059, 9.855, 11.47], [3.564, 1.252, 14.275], [1.926, 1.623, 19.362], [2.032, 4.423, 22.275], [9.029, 4.417, 22.281], [0.28, 0.282, 21.983], [0.286, 7.006, 23.376], [7.326, 7.958, 19.667], [4.841, 7.172, 17.427], [7.284, 5.532, 21.996], [8.881, 0.109, 18.44], [7.284, 0.283, 21.99], [5.535, 5.863, 23.807], [0.265, 3.003, 21.792], [3.782, 1.754, 23.376], [9.059, 6.879, 20.024], [2.03, 0.614, 23.793], [5.351, 9.608, 16.005], [5.529, 3.051, 23.76], [10.475, 3.773, 17.947], [2.041, 8.306, 23.739], [3.8, 8.256, 21.787], [0.277, 1.755, 23.375], [0.262, 9.585, 18.193], [3.79, 7.009, 23.375], [7.434, 6.599, 18.103], [9.036, 8.304, 23.753], [0.031, 6.694, 18.016], [2.036, 5.867, 23.799], [2.024, 3.053, 23.742], [5.536, 9.668, 22.271], [0.349, 7.983, 19.588], [9.032, 0.608, 23.801], [3.785, 0.283, 21.981], [5.54, 8.305, 23.751], [7.19, 2.689, 19.697], [5.5, 0.127, 18.421], [5.535, 4.418, 22.284], [7.262, 9.339, 18.072], [3.735, 2.932, 19.598], [8.848, 4.848, 16.348], [5.71, 5.383, 18.358], [5.527, 0.608, 23.798], [8.976, 9.383, 20.12], [2.019, 9.425, 20.106], [7.28, 1.755, 23.383], [9.158, 1.645, 19.692], [9.031, 9.668, 22.274], [5.553, 4.098, 20.167], [9.039, 5.861, 23.805], [3.79, 3.004, 21.794], [9.386, 0.93, 16.685], [3.788, 5.53, 21.991], [2.048, 0.044, 18.09], [3.751, 9.486, 18.275], [5.612, 9.43, 20.096], [9.128, 4.168, 20.175], [9.023, 3.052, 23.758], [7.278, 3.001, 21.798], [2.034, 9.672, 22.267], [6.812, 7.481, 15.383], [0.282, 5.529, 21.99], [3.808, 8.042, 19.7], [5.328, 1.6, 19.809], [0.329, 2.884, 19.748], [2.558, 10.006, 15.912], [9.459, 6.319, 13.848], [1.717, 5.293, 12.834], [9.046, 5.429, 18.497], [5.505, 6.833, 19.867], [0.28, 8.254, 21.79], [7.288, 7.008, 23.382], [9.812, 2.843, 16.166], [7.29, 8.253, 21.792], [4.369, 5.215, 14.396], [3.265, 5.264, 10.656], [1.97, 5.397, 17.54], [7.525, 5.643, 15.419], [6.03, 5.093, 16.199], [7.143, 1.314, 18.128], [3.888, 1.496, 17.578], [1.301, 1.797, 16.616], [2.955, 2.064, 16.001], [7.225, 4.669, 13.814], [4.125, 7.694, 15.002], [7.693, 10.374, 15.286], [8.429, 7.966, 12.248], [2.201, 6.962, 19.424], [7.31, 4.069, 18.339], [0.237, 9.291, 9.83], [1.996, 4.07, 20.143], [3.791, 9.591, 14.737], [10.349, 4.925, 13.286], [8.104, 2.402, 14.967]]}, "structure_after_r2SCAN": {"cell_angstrom": [10.5, 10.5, 29.0], "elements": "O O O O O O Si Si Si O O O Si O Si Si Si Si O O O O O Si O O O Si O O Si O O O Si O O O Si O O Si O O O O O Si Si O Si O O O O O Si O O Si O Si O Si Si Si O O Si O O O O Hf Hf O Hf Hf O O Hf O O O Hf O O O O O O O Hf O Hf O O O O O Hf Hf O O O Hf Hf Hf O Hf O Hf O O O Hf O Hf O O O O O Hf O O O O O Hf O O Hf O Hf O O O Hf O O Hf Hf O Sr O Sr Ti O O O O Ti O O Sr Sr O O O O Ti Ti O", "tags": "11001100000011010001100001110101101101101100000100001011100001010101011112222112122221212122212121222122211211112112121221211112221211111111221211111111111111111111", "positions_angstrom": [[0.416, 1.172, 10.949], [1.417, 3.54, 11.059], [2.245, 6.961, 5.98], [9.739, 0.756, 5.193], [9.78, 3.178, 9.618], [6.762, 0.017, 10.413], [4.377, 3.445, 6.761], [8.325, 4.834, 6.541], [2.793, 5.748, 6.908], [3.972, 4.904, 6.129], [1.731, 2.239, 8.831], [9.006, 8.667, 5.521], [5.685, 7.974, 15.823], [4.241, 9.361, 12.685], [6.05, 4.673, 8.769], [6.7, 0.785, 11.874], [5.438, 9.182, 6.597], [8.047, 7.608, 6.318], [8.058, 1.578, 6.964], [3.651, 3.502, 12.5], [3.796, 7.837, 10.539], [2.16, 9.079, 7.73], [0.265, 2.458, 6.77], [9.608, 6.411, 8.552], [4.755, 3.789, 8.321], [7.237, 4.133, 9.838], [9.994, 9.557, 12.335], [0.507, 10.072, 11.256], [3.973, 8.956, 5.922], [0.384, 3.678, 14.261], [6.451, 1.424, 6.842], [4.308, 4.346, 17.9], [3.25, 3.914, 15.409], [10.213, 9.863, 7.4], [8.806, 4.281, 10.348], [9.221, 4.227, 11.905], [1.187, 9.284, 5.323], [5.542, 6.053, 9.461], [4.519, 2.23, 13.071], [9.506, 5.06, 7.654], [9.28, 5.881, 10.04], [2.555, 4.444, 11.7], [5.422, 9.258, 8.24], [1.712, 4.614, 7.38], [3.032, 2.526, 6.647], [6.487, 8.022, 6.191], [5.645, 2.652, 6.129], [3.98, 6.479, 9.704], [9.346, 2.083, 6.104], [3.34, 6.514, 8.22], [2.411, 8.58, 6.194], [6.914, 4.845, 7.388], [7.077, 10.203, 12.971], [8.411, 7.38, 7.927], [4.153, 10.371, 10.106], [7.522, 2.203, 12.153], [0.684, 2.478, 10.09], [0.404, 7.352, 8.324], [8.251, 6.157, 5.604], [1.647, 2.975, 7.402], [6.047, 0.08, 6.038], [3.571, 9.325, 11.226], [5.942, 1.275, 8.374], [7.351, 3.169, 13.495], [10.173, 9.781, 5.779], [5.554, 10.49, 9.301], [8.738, 3.546, 5.62], [5.159, 1.381, 11.892], [0.667, 8.96, 8.344], [5.75, 2.875, 13.928], [2.051, 9.694, 11.539], [3.759, 1.282, 14.151], [2.251, 1.647, 19.072], [2.377, 4.416, 21.941], [9.374, 4.409, 21.947], [0.625, 0.274, 21.649], [0.63, 6.999, 23.042], [7.661, 7.975, 19.343], [5.184, 7.269, 17.196], [7.628, 5.525, 21.662], [9.226, 0.115, 18.11], [7.628, 0.276, 21.656], [5.879, 5.855, 23.473], [0.609, 2.996, 21.458], [4.126, 1.746, 23.042], [9.393, 6.89, 19.712], [2.375, 0.606, 23.459], [5.592, 9.669, 15.794], [5.874, 3.044, 23.426], [10.803, 3.834, 17.62], [2.385, 8.299, 23.405], [4.144, 8.248, 21.454], [0.621, 1.747, 23.041], [0.569, 9.611, 17.866], [4.135, 7.001, 23.041], [7.769, 6.633, 17.769], [9.381, 8.296, 23.419], [0.358, 6.738, 17.689], [2.381, 5.859, 23.465], [2.369, 3.046, 23.408], [5.88, 9.661, 21.937], [0.676, 8.006, 19.265], [9.377, 0.601, 23.467], [4.13, 0.276, 21.647], [5.885, 8.297, 23.417], [7.54, 2.705, 19.364], [5.826, 0.151, 18.138], [5.88, 4.41, 21.95], [7.6, 9.372, 17.739], [4.074, 2.952, 19.28], [9.124, 4.887, 16.057], [6.048, 5.394, 18.061], [5.872, 0.601, 23.465], [9.314, 9.395, 19.783], [2.323, 9.437, 19.771], [7.624, 1.747, 23.049], [9.506, 1.662, 19.327], [9.376, 9.66, 21.94], [5.9, 4.102, 19.829], [9.383, 5.854, 23.471], [4.134, 2.997, 21.461], [9.682, 1.01, 16.346], [4.132, 5.523, 21.657], [2.362, 0.049, 17.82], [4.083, 9.548, 18.015], [5.971, 9.425, 19.772], [9.46, 4.176, 19.844], [9.368, 3.044, 23.425], [7.622, 2.994, 21.464], [2.378, 9.665, 21.934], [7.111, 7.583, 15.061], [0.626, 5.522, 21.656], [4.174, 8.038, 19.368], [5.681, 1.615, 19.513], [0.673, 2.915, 19.422], [2.748, 9.895, 15.713], [9.496, 6.284, 13.769], [1.798, 5.466, 12.689], [9.379, 5.469, 18.189], [5.863, 6.827, 19.579], [0.624, 8.246, 21.456], [7.632, 7.001, 23.048], [10.082, 2.916, 15.888], [7.634, 8.245, 21.459], [4.675, 5.31, 14.138], [3.379, 5.264, 10.593], [2.301, 5.47, 17.219], [7.827, 5.722, 15.136], [6.306, 5.198, 15.924], [7.462, 1.343, 17.771], [4.2, 1.558, 17.313], [1.608, 1.848, 16.361], [3.243, 2.223, 15.812], [7.249, 4.811, 13.508], [4.446, 7.728, 14.76], [7.796, 10.724, 15.146], [8.279, 8.087, 12.503], [2.545, 6.997, 19.094], [7.649, 4.091, 18.012], [0.262, 9.372, 9.81], [2.335, 4.094, 19.802], [4.01, 9.628, 14.562], [10.476, 4.975, 13.098], [8.314, 2.609, 14.654]]}, "run_times": ["melt and quench of 2 cells with the learned potential PET-MAD, 64 runs (164 atoms): 2,207 to 5,026 s each on 4 vCPUs (AMD EPYC, Intel Xeon).", "r²SCAN relaxation, 128 runs (164 atoms): 118 to 1,129 s each on 16 vCPUs (AMD EPYC, Intel Xeon).", "HSE06 single point, 4 runs (164 atoms): 443 to 894 s each on 16 vCPUs (AMD EPYC, Intel Xeon)."]}